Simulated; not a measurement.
{"formula": "La2YInO6", "space_group": "P2_1/c", "property": "Seebeck coefficient against doping and temperature", "of": {"carriers": "electrons"}, "method": {"name": "Boltzmann equation at a constant relaxation time, on HSE06's bands with spin–orbit coupling, as our own script fitted them to its levels and r²SCAN's", "program": "The DFT code and BoltzTraP2 26.3.1", "known_error": "In our only tests with gaps over 1 eV in r²SCAN, on three oxides and TiCoSb, whose gaps reach 2.2 eV, it fell short of all 14 measured coefficients, typically by a third. Our checks add no k-points between the lines that a note describes, so a value can occasionally be off by several times what they show, above all where many bands cross near an edge, as in a supercell."}, "notes": ["Each mass is that of one parabolic band with as many electrons and the same conductivity or Seebeck coefficient.", "The values without an axis are for grains of all orientations side by side. In so low a symmetry the axes are the conductivity's principal ones, which are found anew at each doping and temperature.", "While one sign of carrier conducts, the coefficient depends on how the relaxation time changes with energy, and not on its length. The second set of values has scattering in proportion to the density of states, which in doped crystals missed measurements by more, nearly always falling short, and sometimes had the wrong sign.", "Doping only moves the Fermi level in the static crystal's bands, which is crude at 10²¹ per cm³. Phonon drag and polarons are left out, and whether the crystal can be so doped or so heated isn't calculated.", "The remaining notes are on the crystal's structure and ground state.", "The gap in r²SCAN is typically 20 to 30% too narrow, by our tests."], "caution": "Some of these results are doubtful; see the notes after them.", "values": {"net_doping_per_cm3": [1e+18, 1e+19, 1e+20, 1e+21], "seebeck_coefficient_microvolt_per_K": {"300 K": [-395, -207, -57, null], "600 K": [-487, -292, -122, null], "900 K": [-546, -350, -170, -52]}, "seebeck_coefficient_with_scattering_by_density_of_states_microvolt_per_K": {"300 K": [-344, -162, -24, null], "600 K": [-434, -241, -74, null], "900 K": [-487, -292, -114, 31]}, "seebeck_coefficient_by_axis_microvolt_per_K": {"best conducting": {"300 K": [-394, -207, -56, null], "600 K": [-488, -293, -124, null], "900 K": [-548, -351, -172, -60]}, "second": {"300 K": [-394, -208, -59, null], "600 K": [-486, -291, -119, null], "900 K": [-545, -349, -170, -48]}, "third": {"300 K": [-395, -207, -56, null], "600 K": [-486, -291, -121, null], "900 K": [-545, -349, -170, -47]}}, "conductivity_over_relaxation_time_1e18_per_ohm_m_s": {"300 K": [0.059, 0.58, 5.4, null], "600 K": [0.056, 0.55, 5.1, null], "900 K": [0.051, 0.51, 4.8, 26]}, "conductivity_over_relaxation_time_by_axis_1e18_per_ohm_m_s": {"best conducting": {"300 K": [0.06, 0.59, 5.6, null], "600 K": [0.057, 0.57, 5.3, null], "900 K": [0.053, 0.53, 5.0, 28]}, "second": {"300 K": [0.06, 0.59, 5.5, null], "600 K": [0.057, 0.57, 5.2, null], "900 K": [0.053, 0.52, 4.9, 27]}, "third": {"300 K": [0.056, 0.55, 5.0, null], "600 K": [0.052, 0.52, 4.8, null], "900 K": [0.048, 0.48, 4.4, 24]}}, "fermi_level_above_the_conduction_band_bottom_eV": {"300 K": [-0.05, 0.02, 0.16, null], "600 K": [-0.16, -0.04, 0.14, null], "900 K": [-0.3, -0.11, 0.11, 0.46]}, "conductivity_mass_in_electron_masses": {"300 K": [0.48, 0.49, 0.52, null], "600 K": [0.51, 0.51, 0.55, null], "900 K": [0.55, 0.55, 0.59, 1.1]}, "seebeck_mass_in_electron_masses": {"300 K": [0.46, 0.47, 0.42, null], "600 K": [0.47, 0.48, 0.49, null], "900 K": [0.5, 0.5, 0.53, 0.58]}, "highest_power_factor_over_relaxation_time_1e10_W_per_m_K2_s": {"300 K": 3.2, "600 K": 8.6, "900 K": 15}, "doping_at_that_power_factor_per_cm3": {"300 K": 3e+20, "600 K": 3e+20, "900 K": 2e+20}, "seebeck_coefficient_at_that_power_factor_microvolt_per_K": {"300 K": -48, "600 K": -83, "900 K": -125}, "with_a_coefficient_of_at_least_100_microvolt_per_K": {"highest_power_factor_over_relaxation_time_1e10_W_per_m_K2_s": {"300 K": 2.9, "600 K": 7.9}, "doping_at_that_power_factor_per_cm3": {"300 K": 3e+19, "600 K": 2e+20}, "seebeck_coefficient_at_that_power_factor_microvolt_per_K": {"300 K": -132, "600 K": -101}}, "gap_of_these_bands_eV": 5.68}, "structure": {"cell": {"a": 5.806, "b": 6.017, "c": 10.169, "beta": 124.36}, "sites": [["La", "4e", 0.2668, 0.0516, 0.7508], ["Y", "2a", 0, 0, 0], ["In", "2d", 0.5, 0, 0.5], ["O", "4e", 0.1321, 0.0521, 0.254], ["O", "4e", 0.2645, 0.6943, 0.0646], ["O", "4e", 0.3742, 0.1995, 0.0643]], "relaxed_in": "r²SCAN", "starting_structure": "a calculated one from the Alexandria database"}, "ground_state": {"method": "r²SCAN", "program": "dft", "energy_above_hull_meV_per_atom": 13, "magnetic_order": "none"}, "notes_on_the_results": {"notes": ["The bands are r²SCAN's, corrected by a fit to HSE06's own levels at 50 k-points. Near the edges the fit misses a point that is left out of it by about 9 meV, on average.", "The bands have a gap of 5.68 eV, against a gap of 4.71 eV in r²SCAN with spin–orbit coupling. HSE06 places f bands only roughly, so these results would be unreliable if the narrow f bands of La lay near a band edge, which this calculation doesn't tell.", "Within 0.3 eV of their bottom, the conduction bands have minima at Γ (one valley).", "The sums count the calculated bands' states within 1.2 eV of the band edges, with BoltzTraP2's limit on the Fermi function's argument (fd._FD_XMAX) set to 60. For the second set, our script finds the mean squared velocity at each energy in bins of 0.005 meV, on up to eight randomly shifted k-meshes.", "BoltzTraP2 interpolated the bands from 1,369 k-points that symmetry leaves distinct, and misses further points near the edges by about 1 meV. The crystal's lattice planes lie up to 8.4 Å apart, so each k-point near a band edge was put on a line of 16 across the zone, at right angles to those planes. As a check, the sums were repeated with lines of half as many, and with a Fourier series that is smoother from one line to the next, each time with other random shifts. That changes the given tables of Seebeck coefficients and conductivities by 2% or less, with a coefficient's size taken as at least 86 μV/K and at most 500.", "A null Seebeck coefficient at one doping is where the Fermi level would lie over 0.5 eV beyond the gap, which wasn't calculated.", "The highest power factor is sought among the dopings of 10¹⁷ to 10²¹ per cm³ that give the coefficient the carriers' own sign, and leave the Fermi level within 0.5 eV of the gap. At 300 and 600 K its coefficient is under 100 μV/K in size, so the carriers' own conduction of heat would leave a poor thermoelectric."]}, "run_times": {"this_property": ["r²SCAN+SOC single point with band energies, 7 runs (20 atoms, 36 k-points): from 10 s (bands at 5 k-points) to 49 s (bands at 68 k-points) on 16 vCPUs, summing to 2.9 min.", "Gaussian-process model of a hybrid's correction to the bands, 4 runs: 2 to 3 s each on 4 vCPUs (Intel Xeon), summing to 10 s.", "HSE06+SOC single point with band energies, 4 runs (20 atoms, 18 k-points, light settings): from 59 s to 2.2 min (both of those: bands at 12 k-points) on 32 vCPUs, summing to 7.7 min.", "r²SCAN+SOC single point with band energies, 15 runs (20 atoms, 36 k-points): from 92 s to 6.0 min (both of those: bands at 76 k-points) on 16 vCPUs (Intel Xeon), summing to 39 min.", "BoltzTraP2, band interpolation and Boltzmann transport, 3 runs (20 atoms, 21 bands): from 35 s to 45 s (both of those: 1,369 irreducible k-points) on 4 vCPUs (AMD EPYC), summing to 2.0 min.", "BoltzTraP2, band interpolation and search for valleys (20 atoms, 21 bands, 234 irreducible k-points): 3 s on 4 vCPUs (AMD EPYC).", "Together these used 15 vCPU-hours."]}}